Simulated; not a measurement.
{"formula": "AmPdH3", "space_group": "Pm-3m", "property": "relaxed structure and formation energy", "method": {"name": "r²SCAN", "program": "dft", "known_error": "On compounds of Pa to Cm in our tests, with or without rVV10, it missed over 50 measured formation enthalpies by 0.07 to 0.08 eV per atom and 147 volumes by 2.2% on average."}, "notes": ["One compound that might be among its lowest competing phases, Am₁₀Pd₂₁ (structure by analogy, space group C2/m, with 62 atoms in its primitive cell), went uncalculated, so the energy above the hull may be too low.", "DFT took every step of the relaxation. No distortion of lower symmetry was looked for, except any that an order of spins or orbitals brings, so the crystal may be unstable against one.", "The values with spin–orbit coupling rest on a further run, with no atom moved and the spins started along c. All the others leave it out. With Pa to Cm we haven't tested the coupling's effect on the formation energy against measurement, and it can differ much between functionals and between programs.", "The hull is built from a list of measured and predicted phases of these elements, in the same method. Most of those were relaxed by a learned potential and then loosely by DFT, which in a few left the potential's cell as it was.", "In our tests the cohesive energies of 22 transition metals missed by 0.4 eV per atom on average, and a compound carries its elements' errors in proportion.", "In our tests the cohesive energies of Th to Cm missed by up to 1 eV per atom.", "The density takes Am's mass number as 243.", "The states at the Fermi level are averaged over about 0.1 eV.", "The formation energy leaves out zero-point energy, which matters with so much hydrogen.", "Nearly all the compounds of Am from which the hull is built are copies of like elements' compounds, so a missing competing phase is likelier than usual.", "A partly filled 5f shell has several states in r²SCAN, and a calculation can end in one that is up to 0.1 eV per atom above the lowest, with another gap and another ranking of the magnetic orders. In our tests, r²SCAN's volumes for metals with moments on americium ran from 4 to 15% too large. In our tests against measurement, r²SCAN bound trivalent americium too weakly, by about 0.8 eV for each Am atom, and tetravalent by 0.4. So it can make americium divalent where it really isn't.", "The moments on americium are the spins alone, without the orbital moment. In trivalent americium, the usual kind, the orbital moment cancels the spin, so americium may really have no moment.", "Americium has no stable isotope, so this crystal is radioactive.", "r²SCAN can give a metal moments that are too large, or that the real one lacks, and can choose the wrong order."], "caution": "Some of these results are doubtful; see the notes after them.", "values": {"formation_energy_eV_per_atom": -0.5, "energy_above_hull_meV_per_atom": 0, "cohesive_energy_eV_per_atom": 3.18, "band_gap_eV": 0.0, "states_at_fermi_level_per_eV_per_atom": 0.25, "unenhanced_sommerfeld_coefficient_mJ_per_K2_per_mol_of_atoms": 0.58, "density_g_per_cm3": 10.8, "volume_Å3_per_atom": 10.84, "magnetic_order": "ferromagnetic", "kind_of_order_is_decided_in_this_method": true, "net_moment_μB_per_formula_unit": 6.95, "formation_energy_with_spin_orbit_eV_per_atom": -0.481, "band_gap_with_spin_orbit_eV": 0.0, "states_at_fermi_level_with_spin_orbit_per_eV_per_atom": 0.74, "dimensions_of_bonding": 3, "is_polar": false, "nearest_neighbours_Å": {"Pd–H": 1.89, "Am–H": 2.68}, "neighbours": {"Am": "12 H at 2.68 Å and 8 Pd at 3.28 Å [AmH₁₂ cuboctahedron]", "Pd": "6 H at 1.89 Å and 8 Am at 3.28 Å [PdH₆ octahedron]", "H": "2 Pd at 1.89 Å (180° apart) and 4 Am at 2.68 Å"}, "shortest_distances_of_other_pairs_Å": {"Am–Am": 3.78, "Pd–Pd": 3.78}, "lowest_mixture_of_other_formulas": [{"formula": "AmPdH4", "space_group": "Cmcm", "share_of_atoms": 0.764, "formation_energy_eV_per_atom": -0.423, "structure_is_by_analogy": true}, {"formula": "Am2H5", "space_group": "I4_1/amd", "share_of_atoms": 0.127, "formation_energy_eV_per_atom": -0.557, "structure_is_by_analogy": true}, {"formula": "AmPd2", "space_group": "Fd-3m", "share_of_atoms": 0.109, "formation_energy_eV_per_atom": -0.713, "structure_is_by_analogy": true}], "energy_above_that_mixture_meV_per_atom": -28}, "structure": {"cell": {"a": 3.785}, "sites": [["Am", "1a", 0, 0, 0], ["Pd", "1b", 0.5, 0.5, 0.5], ["H", "3c", 0, 0.5, 0.5]], "relaxed_in": "r²SCAN", "before_relaxation": {"source": "a guess, made by putting other elements into another crystal's structure, with its cell estimated from like compounds, by learned potentials and a fit to DFT's volumes", "space_group": "Pm-3m", "cell": {"a": 3.786}, "sites": [["Am", "1a", 0, 0, 0], ["Pd", "1b", 0.5, 0.5, 0.5], ["H", "3c", 0, 0.5, 0.5]]}}, "notes_on_the_results": {"notes": ["Through its 12 H, Am shares faces with 6 Am and 8 Pd, and corners with 12 Am. Through its 6 H, Pd shares faces with 8 Am, and corners with 6 Pd (Pd–H–Pd 180°).", "The formation energy is relative to distorted double hcp Am (antiferromagnetic in r²SCAN, unlike the real metal), fcc Pd (ferromagnetic in r²SCAN, unlike the real metal; the moments lower that metal by about 10 meV per Pd atom) and H₂ molecules.", "Another structure of this formula, one built by analogy with a form of SmPdH₃, in space group Cmcm, lies 84 meV per atom above the crystal.", "The relaxed crystal is itself among the listed phases, one built by analogy with a form of EuPdH₃.", "Its electrons could fill whole bands, but these overlap the next by at least 1.96 eV. DFT can miss strong correlation in the 5f bands of americium, so the real states at the Fermi level may be quite different.", "Spin–orbit coupling's change in the states at the Fermi level is so large that it may come from a sharp peak in the density of states, and is then unreliable."]}, "run_times": {"relaxation_and_ground_state": ["r²SCAN single point, 8 runs (spin-polarised): from 5 s (5 atoms, 256 k-points) to 18 s (5 atoms, 2,048 k-points) on 4 vCPUs (Intel Xeon), summing to 87 s.", "r²SCAN single point, 3 runs (spin-polarised): from 15 s (20 atoms, 256 k-points, light settings) to 51 s (10 atoms, 1,024 k-points) on 16 vCPUs (Intel Xeon), summing to 91 s.", "r²SCAN relaxation (5 atoms, 686 k-points, spin-polarised, 4 steps): 31 s on 4 vCPUs (Intel Xeon).", "r²SCAN single point with band energies (5 atoms, 2,048 k-points, bands at 140 k-points, spin-polarised): 19 s on 4 vCPUs (Intel Xeon).", "r²SCAN single point with density of states (5 atoms, 500 k-points, 4,000-point k-mesh for the density of states, spin-polarised): 9 s on 4 vCPUs (Intel Xeon).", "r²SCAN+SOC single point with density of states (5 atoms, 500 k-points, 4,000-point k-mesh for the density of states): 35 s on 16 vCPUs (Intel Xeon).", "Together these used 43 vCPU-minutes."]}}